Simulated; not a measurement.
{"material": "amorphous Si₃₆Al₃₁La₂₅Ta₈ oxynitride with 18% N", "family": "silicate, aluminate and oxynitride glasses", "design": {"Al": 31, "Mg": 0, "Sr": 0, "La": 25, "Y": 0, "Sc": 0, "Ta": 8, "Ti": 0, "nitrogen": 18}, "nominal_atomic_percent": {"Si": 13.77, "Al": 11.86, "La": 9.56, "Ta": 3.06, "O": 50.64, "N": 11.12}, "method": "A learned potential (a NEP fitted to r²SCAN) cooled 16 melts of about 401 atoms from 3606 K at 7 K/ps in LAMMPS. Anions were kept from pairing in the melts, and any percentage of N in the name is of the anions. The densities and neighbours are the potential's, at 300 K, over the 16 that stayed amorphous. The mean coordination counts the anions around a cation, which lie within 2.4 Å of Al, 3.2 Å of La, 2.1 Å of Si and 2.6 Å of Ta, or 0.1 Å more for nitrogen. The neighbours are counted in the same way. The rest are means over small cells, which the potential quenched faster. r²SCAN in the DFT code relaxed the atoms without spin, in a cell whose volume the potential had set, and HSE06 was run on the result. A gap lies between a cell's highest filled and lowest empty levels at Γ, so tail and defect states count. The formation energy is from the elements' crystals and O₂ and N₂ molecules, with no correction. The quench is many orders of magnitude faster than any real melt's, and the glass has no hydrogen or pores, so a deposited film may be denser or lighter. This composition may crystallise, unmix or lose nitrogen when it is really melted.", "check_against_measurements": {"summary": "This method's density was compared with 56 measurements on bulk silicate, aluminate and oxynitride glasses, of which 23 were new after the potential's last refit. It was 4% low on average and 11% low at worst, in the only glass with Ta, and a change between two glasses was off by 3.7% (root mean square). Only one glass had Ti, and every one with nitrogen also had Mg, Sr, Sc, Y or La. The number density is the same quantity over the known mean mass, so it has the same errors. No deposited film was compared, and nor was any gap, formation energy or coordination number.", "properties": {"density": {"bar": "met", "least_change_taken_as_resolved": "8%"}, "number density": {"bar": "met", "least_change_taken_as_resolved": "8%"}}}, "density_g_per_cm3": {"mean": 4.318, "standard_error": 0.013}, "atoms_per_nm3": {"mean": 73.168, "standard_error": 0.213}, "mean_coordination": {"mean": 4.979, "standard_error": 0.011}, "formation_energy_ev_per_atom": {"mean": -2.845, "standard_error": 0.017}, "r2scan_gap_ev": {"mean": 3.461, "standard_error": 0.094}, "hse06_gap_ev": {"mean": 4.449, "standard_error": 0.109}, "each_glass_density_g_per_cm3": [4.247, 4.303, 4.335, 4.301, 4.389, 4.304, 4.381, 4.29, 4.28, 4.269, 4.378, 4.415, 4.332, 4.291, 4.233, 4.341], "neighbours": {"Al": {"O": {"number": 3.501, "distance_angstrom": 1.799}, "N": {"number": 0.679, "distance_angstrom": 1.873}}, "La": {"O": {"number": 6.237, "distance_angstrom": 2.589}, "N": {"number": 1.029, "distance_angstrom": 2.722}}, "Si": {"O": {"number": 2.88, "distance_angstrom": 1.646}, "N": {"number": 1.122, "distance_angstrom": 1.712}}, "Ta": {"O": {"number": 3.485, "distance_angstrom": 2.024}, "N": {"number": 1.837, "distance_angstrom": 2.012}}}, "small_cells": {"asked": 6, "relaxed": 6, "with_hse06": 6, "whose_relaxation_ended_early": 0, "with_crystalline_order": 0}, "run_times": ["a learned potential's quench at 7 K/ps in LAMMPS, 4 melts to a run, 4 runs (398 to 402 atoms): 3,553 to 3,667 s each on 4 vCPUs (AMD EPYC).", "a learned potential's quench of 6 small cells in LAMMPS (79 atoms): 178 s on 4 vCPUs (AMD EPYC).", "r²SCAN relaxation, 6 runs (78 to 79 atoms): 45 to 236 s each on 16 vCPUs (Intel Xeon).", "r²SCAN single point, 6 runs (78 to 79 atoms): 8 to 18 s each on 16 vCPUs (Intel Xeon).", "HSE06 single point, 6 runs (78 to 79 atoms): 18 to 43 s each on 16 vCPUs (Intel Xeon)."]}